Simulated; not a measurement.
{"formula": "Zn2In2S5", "space_group": "R3m", "property": "surface energy and band edges", "of": {"face": "(1 0 -1 1)", "terminations": ["In, with S at 0.18 Å and S at 1.04 Å beneath it as cut", "Zn, with S at 0.18 Å and S at 1.07 Å beneath it as cut"]}, "method": {"name": "r²SCAN+rVV10 on a slab", "program": "dft"}, "notes": ["The cut isn't flat, but goes round some atoms.", "The cut breaks 5.1 In–S (2.45 to 2.68 Å) and 3.4 Zn–S (2.32 to 2.39 Å) bonds per nm², for the two new faces together.", "The slab's two sides differ, so its energy and stress are their means, and any pair of numbers is in the order of the terminations.", "The slab is bare and stoichiometric. A learned potential (PET-OMat) chose its cut and starting positions, from which r²SCAN+rVV10 relaxed it, with its middle held."], "caution": "Some of these results are doubtful; see the notes after them.", "values": {"mean_surface_energy_J_per_m2": null, "ionisation_energy_eV": null, "electron_affinity_eV": null}, "structure": {"cell": {"a": 3.864, "c": 45.492}, "sites": [["Zn", "3a", 0, 0, 0], ["Zn", "3a", 0, 0, 0.1691], ["In", "3a", 0, 0, 0.407], ["In", "3a", 0, 0, 0.585], ["S", "3a", 0, 0, 0.0961], ["S", "3a", 0, 0, 0.2233], ["S", "3a", 0, 0, 0.3522], ["S", "3a", 0, 0, 0.4886], ["S", "3a", 0, 0, 0.951]], "relaxed_in": "r²SCAN+rVV10", "starting_structure": "a calculated one from the Materials Project", "slab": {"atoms": 36, "thickness_A": 13.4, "surface_cell": {"a": 3.86, "b": 15.33, "gamma": 97.2}}}, "ground_state": {"method": "r²SCAN+rVV10", "program": "dft", "energy_above_hull_meV_per_atom": 86, "magnetic_order": "none"}, "notes_on_the_results": {"notes": ["More than 3.5 Å below the face, neighbouring atoms move 1.2 Å against each other as the slab relaxes, so it may no longer be a piece of this crystal. So its figures are unreliable, and none is given as a value.", "The remaining notes are on the crystal's structure and ground state.", "In r²SCAN+rVV10, a gap as narrow as this crystal's is often half the real one, or less."], "on_the_method": {"known_error": "None applies, since it gives no value."}}, "run_times": {"this_property": ["The learned potential PET-OMat, first guess at the structure, which DFT may not use (9 atoms): 9 s on 4 vCPUs (AMD EPYC).", "The learned potential PET-OMat, screening and relaxations of candidate slabs, 5 runs (at most 128 atoms): from 82 s (1 face) to 7.3 min (14 faces) on 16 vCPUs (AMD EPYC), summing to 15 min.", "r²SCAN+rVV10 single point, 3 runs: from 15 s (9 atoms, 192 k-points) to 19 s (9 atoms, 176 k-points) on 4 vCPUs (AMD EPYC), summing to 53 s.", "r²SCAN+rVV10 single point, 26 runs: from 13 s (9 atoms, 208 k-points) to 8.6 min (108 atoms, 28 k-points, cell with vacuum) on 16 vCPUs (AMD EPYC), summing to 50 min.", "r²SCAN+rVV10 relaxation in a fixed cell (36 atoms, 12 k-points, cell with vacuum, 16 steps): 1.8 min on 16 vCPUs (AMD EPYC).", "r²SCAN+rVV10 single point with band energies, 2 runs (9 atoms, bands at 1 k-point): 7 s (121 k-points) and 8 s (100 k-points) on 4 vCPUs (AMD EPYC).", "HSE06 single point with band energies (9 atoms, 100 k-points, bands at 1 k-point): 31 s on 16 vCPUs (Intel Xeon).", "Together these used 18 vCPU-hours.", "These runs were for 7 cuts of its faces together."]}}